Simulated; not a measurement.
{"formula": "CsFe2SnCl8", "space_group": "C2/m", "property": "electric field gradients and quadrupole couplings", "method": {"name": "r²SCAN+U+rVV10 (U = 2.5 eV on Fe)", "program": "dft", "known_error": "In our tests on 74 crystals, none a known magnet or with a U, 83 quadrupole couplings lay typically 10% from the measured ones, but small ones can be far off, and in four salts with nearly degenerate d orbitals Fe's Mössbauer splittings were mostly 1.6 to 3 times too large."}, "notes": ["The gradients are for atoms at rest. Vzz is the tensor's principal value of largest size. A coupling is the size of eQVzz/h, for the isotope's tabulated quadrupole moment Q (Stone, IAEA, INDC(NDS)-0833, 2021). A site's number counts its element's sites in the structure's order.", "Spin–orbit coupling is left out, which can move the gradients at and beside Sn. In our tests it moved some heavy elements' by next to nothing, and Bi's in Bi₂Se₃ by over half.", "The gradients are those of the magnetic state, whose order, uneven filling of the orbitals or slight distortion can give a site a gradient or an asymmetry that the structure's symmetry forbids. Where it makes a site's atoms differ, the largest is given. An NQR line leaves out the hyperfine field of that order, which would split it.", "The remaining notes are on the crystal's structure and ground state.", "r²SCAN+U+rVV10 can choose the wrong magnetic order, or give one to a crystal that really has none."], "caution": "Some of these results are doubtful; see the notes after them.", "structure": {"cell": {"a": 12.536, "b": 6.973, "c": 8.562, "beta": 111.39}, "sites": [["Cs", "2a", 0, 0, 0], ["Fe", "4i", 0.2186, 0, 0.6783], ["Sn", "2d", 0, 0.5, 0.5], ["Cl", "4i", 0.1594, 0, 0.4017], ["Cl", "4i", 0.4118, 0, 0.7757], ["Cl", "8j", 0.1456, 0.2568, 0.7673]], "relaxed_in": "r²SCAN+U+rVV10 (U = 2.5 eV on Fe)", "starting_structure": "a calculated one from the Alexandria database"}, "values": {"sites": {"Cs": {"Vzz_1e21_V_per_m2": -7.38, "asymmetry": 0.15, "isotope": "133Cs", "quadrupole_coupling_size_MHz": 0.612, "highest_NQR_line_MHz": 0.131}, "Fe": {"Vzz_1e21_V_per_m2": 9.76, "asymmetry": 0.22}, "Sn": {"Vzz_1e21_V_per_m2": -6.16, "asymmetry": 0.52}, "Cl1": {"Vzz_1e21_V_per_m2": 7.42, "asymmetry": 0.11, "Vzz_axis": "towards a neighbouring Fe", "isotope": "35Cl", "quadrupole_coupling_size_MHz": 14.7, "highest_NQR_line_MHz": 7.35}, "Cl2": {"Vzz_1e21_V_per_m2": 6.61, "asymmetry": 0.95, "Vzz_axis": "along a", "isotope": "35Cl", "quadrupole_coupling_size_MHz": 13.0, "highest_NQR_line_MHz": 7.44}, "Cl3": {"Vzz_1e21_V_per_m2": -7.56, "asymmetry": 0.93, "Vzz_axis": "at 90° to its shortest bond (to Fe)", "isotope": "35Cl", "quadrupole_coupling_size_MHz": 14.9, "highest_NQR_line_MHz": 8.48}}}, "ground_state": {"method": "r²SCAN+U+rVV10", "program": "dft", "energy_above_hull_meV_per_atom": 163, "magnetic_order": "ferromagnetic", "kind_of_order_is_decided_in_this_method": false}, "notes_on_the_results": {"notes": ["By Löwdin's projections, Cl1's p orbital along the axis of Vzz holds 1.76 electrons, and the two across it 1.91 each on average; Cl2's p orbital along the axis of Vzz holds 1.77 electrons, and the two across it 1.87 each on average; Cl3's p orbital along the axis of Vzz holds 1.91 electrons, and the two across it 1.80 each on average. These counts move charge from anions to cations, so they compare only between sites with like neighbours, and to about 0.03 electron. In our tests an imbalance of under 0.2 electron followed the gradient poorly.", "At Cs, Fe and Sn, a coarser mesh of k-points may change the gradient by up to a quarter, or by 0.04 × 10²¹ V/m² where it is small.", "Where the asymmetry is near 1, Vzz's sign and axis say little.", "The remaining notes are on the crystal's structure and ground state.", "The magnetic order is undecided, since the lowest states are too close to rank with confidence.", "The electrons with a U may settle in several states, and this is the lowest that a search found in this cell.", "The ground state's Fermi level lies about 0.2 eV above a gap of about 1.0 eV, with 1 electron between them for every 12 atoms, and about 0.1 eV below a gap of about 1.4 eV, with 1 hole between them for every 12 atoms.", "The crystal comes out as a metal with its U, which suits insulators: a U favours moments, and an order of charges or orbitals that would open a gap can be missed."]}, "run_times": {"this_property": ["r²SCAN+U+rVV10 single point with electric field gradients, 2 runs (12 atoms, spin-polarised): 34 s (245 k-points) and 2.2 min (540 k-points) on 16 vCPUs.", "r²SCAN+U+rVV10 single point (12 atoms, 288 k-points, spin-polarised): 2.5 min on 16 vCPUs (Intel Xeon).", "Together these used 84 vCPU-minutes."]}}